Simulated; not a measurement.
{"formula": "NaUI4Cl2", "space_group": "C2", "property": "refractive index and optical absorption", "method": {"name": "r²SCAN+U by independent particles, moved to HSE06's gap, without excitons, local fields, phonons or spin–orbit coupling", "program": "dft", "known_error": "We have no test on magnets, and in our tests on 54 other crystals with direct gaps over 1.2 eV, it missed the refractive index measured below the gap by 3% on average."}, "notes": ["Spin–orbit coupling, which is left out, splits a partly filled f shell, and may change the gap and this spectrum markedly.", "The onsets share the error of HSE06's gap. We have no test on such magnets, and in our tests on four magnetic dioxides of actinides HSE06 missed the measured gap by 0.3 eV on average.", "The remaining notes are on the crystal's structure and ground state.", "The ground state's moments on uranium are the spins alone, without the orbital moments that spin–orbit coupling brings. The real moments on uranium, and their order, may be quite different, or they may vanish.", "In our tests on UO₂, CeO₂ and CeF₃, the gap in r²SCAN+U was about 1 to 3 eV too narrow (against the measured gaps in Chen and Kaltsoyannis, J. Phys. Chem. C 126, 11426, 2022; Lukens et al., Chemical Science, 2023; and Itoh et al., Journal of Luminescence, 2009).", "With spin–orbit coupling a gap in r²SCAN+U is usually too narrow, so it needn't be nearer the real one than the gap without.", "r²SCAN+U can choose the wrong magnetic order, or give one to a crystal that really has none."], "values": {"refractive_index_at_long_wavelengths": 2.07, "electronic_permittivity": 4.3, "refractive_index_at_589_nm": 2.57, "refractive_index_at_589_nm_by_polarisation": {"along b": 2.49, "along a": 2.58, "perpendicular to the ab plane": 2.66}, "birefringence_at_long_wavelengths": 0.128, "birefringence_at_589_nm": 0.175, "abbe_number": null, "onset_of_direct_absorption_at_1_per_μm_eV": 1.98, "onset_above_band_gap_eV": 0.05, "onset_of_direct_absorption_at_10_per_μm_eV": 2.14, "direct_absorption_at_589_nm_per_μm": 8.4, "efficiency_of_an_ideal_solar_cell_0.5_μm_thick_by_direct_absorption_percent": 22.9}, "structure": {"cell": {"a": 7.584, "b": 12.308, "c": 7.458, "beta": 112.79}, "sites": [["Na", "2a", 0, 0, 0], ["U", "2b", 0, 0.217, 0.5], ["I", "4c", 0.2353, 0.209, 0.268], ["I", "4c", 0.2495, 0.0464, 0.7497], ["Cl", "4c", 0.2162, 0.3611, 0.721]], "relaxed_in": "r²SCAN+U (U = 1 eV on uranium)", "starting_structure": "a calculated one, made by putting other elements into a structure from the Materials Project or the Crystallography Open Database and relaxing it with the learned potential PET-OMat"}, "ground_state": {"method": "r²SCAN+U", "program": "dft", "energy_above_hull_meV_per_atom": 56, "magnetic_order": "antiferromagnetic"}, "notes_on_the_results": {"notes": ["Every transition is moved up by 0.77 eV, which makes the least direct gap 1.94 eV, as in HSE06. That is also its band gap, to within 0.02 eV.", "The transition across r²SCAN+U's least direct gap is weak: its Kane energy 2|p|²/m is 0.02 eV, as a mean over polarisations. No transition at that point up to 3.0 eV higher has a mean Kane energy of 1 eV.", "The polarisations' onsets lie close together: their spread, from where one reaches 1 per μm to where all do, is 0.08 eV.", "Up to 9 eV, the mean ε₂, smoothed by 0.1 eV, has 5 peaks, of which the lowest in energy and the most prominent are 2.2 at 2.2 eV, 2.7 at 2.9 eV, 2.2 at 4.3 eV and 4.6 at 5.6 eV.", "Light of 589 nm lies above the direct gap, so the index there is the real part of a complex one, which we haven't tested and which can change fast with the wavelength. The mean index doesn't rise from 656 nm to 486, where it is 2.39 and 2.15, so it has no Abbe number.", "Sunlight (AM1.5G) offers 16.3 mA/cm² above the band gap of 1.93 eV, of which a film 500 nm thick on a mirror, with no reflection at its front, absorbs 15.3. With only the radiative loss of a perfect absorber with that gap, a film's efficiency would be 22.9%.", "In a magnet one shift for all transitions is crude, and those within an ion's own shell, which colour many such crystals, are missing. With uranium, spin–orbit coupling could lower the edge by anything from almost nothing to about 1.2 eV, and no value from this spectrum is corrected for that. If p, d or f levels of uranium and I form a band edge, spin–orbit coupling mixes them, which can brighten a weak or forbidden transition, though not one that parity forbids. r²SCAN+U misplaces the f levels of uranium, so the transitions from or to them are unreliable.", "The remaining notes are on the crystal's structure and ground state.", "The spins lie 7.2 Å or more apart and hardly couple, so they would be paramagnetic at all but the lowest temperatures."]}, "run_times": {"this_property": ["HSE06 single point with band energies (16 atoms, 12 k-points, bands at 4 k-points, spin-polarised): 15 min on 16 vCPUs (AMD EPYC).", "HSE06 single point with band energies (16 atoms, 12 k-points, bands at 4 k-points, spin-polarised): 8.2 min on 32 vCPUs (Intel Xeon).", "PBEsol+U single point, 3 runs (16 atoms, 4 k-points, spin-polarised): 22 s to 1.8 min each on 4 vCPUs (Intel Xeon), summing to 2.8 min.", "PBEsol+U search for the lowest filling of the orbitals (16 atoms, 4 k-points, spin-polarised, light settings): 3.6 min on 4 vCPUs (Intel Xeon).", "r²SCAN+U single point with independent-particle optics, 2 runs (16 atoms, 75 k-points, spin-polarised): 2.1 min (1 k-point for the optics, 53 empty bands) and 43 min (131 empty bands, k·p interpolation between the k-points) on 16 vCPUs.", "Together these used 21 vCPU-hours."]}}